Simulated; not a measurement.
{"formula": "Ni3Sn(PO4)4", "space_group": "Pm", "property": "electric field gradients and quadrupole couplings", "method": {"name": "r²SCAN+U (U = 2.4 eV on Ni)", "program": "our DFT code", "known_error": "In our tests on 74 crystals, none a known magnet or with a U, 83 quadrupole couplings lay typically 10% from the measured ones, but small ones can be far off, and in four salts with nearly degenerate d orbitals Fe's Mössbauer splittings were mostly 1.6 to 3 times too large."}, "notes": ["The gradients are for atoms at rest. Vzz is the tensor's principal value of largest size. A coupling is the size of eQVzz/h, for the isotope's tabulated quadrupole moment Q (Stone, IAEA, INDC(NDS)-0833, 2021). A site's number counts its element's sites in the structure's order.", "Spin–orbit coupling is left out, which can move the gradients at and beside Sn. In our tests it moved some heavy elements' by next to nothing, and Bi's in Bi₂Se₃ by over half.", "The gradients are those of the magnetic state, whose order, uneven filling of the orbitals or slight distortion can give a site a gradient or an asymmetry that the structure's symmetry forbids. Where it makes a site's atoms differ, the largest is given. An NQR line leaves out the hyperfine field of that order, which would split it.", "The remaining notes are on the crystal's structure and ground state.", "r²SCAN+U can choose the wrong magnetic order, or give one to a crystal that really has none."], "caution": "Some of these results are doubtful; see the notes after them.", "values": {"sites": {"Ni1": {"Vzz_1e21_V_per_m2": 1.94, "asymmetry": 0.91, "isotope": "61Ni", "quadrupole_coupling_size_MHz": 7.61, "highest_NQR_line_MHz": 4.29}, "Ni2": {"Vzz_1e21_V_per_m2": -6.54, "asymmetry": 0.03, "isotope": "61Ni", "quadrupole_coupling_size_MHz": 25.6, "highest_NQR_line_MHz": 12.8}, "Ni3": {"Vzz_1e21_V_per_m2": 2.68, "asymmetry": 0.74, "isotope": "61Ni", "quadrupole_coupling_size_MHz": 10.5, "highest_NQR_line_MHz": 5.7}, "Sn": {"Vzz_1e21_V_per_m2": 7.76, "asymmetry": 0.72}, "P1": {"Vzz_1e21_V_per_m2": 1.61, "asymmetry": 0.92}, "P2": {"Vzz_1e21_V_per_m2": -3.48, "asymmetry": 0.84}, "P3": {"Vzz_1e21_V_per_m2": -0.97, "asymmetry": 0.21}, "P4": {"Vzz_1e21_V_per_m2": -3.08, "asymmetry": 0.63}, "O1": {"Vzz_1e21_V_per_m2": 9.42, "asymmetry": 0.26, "Vzz_axis": "at 13° to its shortest bond (to P)", "isotope": "17O", "quadrupole_coupling_size_MHz": 5.83, "highest_NQR_line_MHz": 1.73}, "O2": {"Vzz_1e21_V_per_m2": 9.95, "asymmetry": 1.0, "isotope": "17O", "quadrupole_coupling_size_MHz": 6.16, "highest_NQR_line_MHz": 1.63}, "O3": {"Vzz_1e21_V_per_m2": -8.97, "asymmetry": 0.77, "Vzz_axis": "along b", "isotope": "17O", "quadrupole_coupling_size_MHz": 5.55, "highest_NQR_line_MHz": 1.53}, "O4": {"Vzz_1e21_V_per_m2": 10.1, "asymmetry": 0.68, "Vzz_axis": "at 25° to its shortest bond (to P)", "isotope": "17O", "quadrupole_coupling_size_MHz": 6.25, "highest_NQR_line_MHz": 1.74}, "O5": {"Vzz_1e21_V_per_m2": 11.3, "asymmetry": 0.59, "Vzz_axis": "at 20° to its shortest bond (to P)", "isotope": "17O", "quadrupole_coupling_size_MHz": 7.01, "highest_NQR_line_MHz": 1.99}, "O6": {"Vzz_1e21_V_per_m2": 10.6, "asymmetry": 0.55, "Vzz_axis": "at 22° to its shortest bond (to P)", "isotope": "17O", "quadrupole_coupling_size_MHz": 6.54, "highest_NQR_line_MHz": 1.87}, "O7": {"Vzz_1e21_V_per_m2": 11.4, "asymmetry": 0.38, "Vzz_axis": "at 17° to its shortest bond (to P)", "isotope": "17O", "quadrupole_coupling_size_MHz": 7.07, "highest_NQR_line_MHz": 2.07}, "O8": {"Vzz_1e21_V_per_m2": 9.53, "asymmetry": 0.85, "Vzz_axis": "at 25° to its shortest bond (to P)", "isotope": "17O", "quadrupole_coupling_size_MHz": 5.9, "highest_NQR_line_MHz": 1.6}, "O9": {"Vzz_1e21_V_per_m2": -8.85, "asymmetry": 0.85, "Vzz_axis": "at 82° to its shortest bond (to P)", "isotope": "17O", "quadrupole_coupling_size_MHz": 5.48, "highest_NQR_line_MHz": 1.49}, "O10": {"Vzz_1e21_V_per_m2": -10.5, "asymmetry": 0.52, "Vzz_axis": "at 85° to its shortest bond (to P)", "isotope": "17O", "quadrupole_coupling_size_MHz": 6.5, "highest_NQR_line_MHz": 1.86}, "O11": {"Vzz_1e21_V_per_m2": 9.77, "asymmetry": 0.94, "Vzz_axis": "at 21° to its shortest bond (to P)", "isotope": "17O", "quadrupole_coupling_size_MHz": 6.05, "highest_NQR_line_MHz": 1.62}, "O12": {"Vzz_1e21_V_per_m2": -10.7, "asymmetry": 0.51, "Vzz_axis": "at 85° to its shortest bond (to P)", "isotope": "17O", "quadrupole_coupling_size_MHz": 6.61, "highest_NQR_line_MHz": 1.9}}}, "structure": {"cell": {"a": 4.767, "b": 5.743, "c": 9.725, "beta": 90.31}, "sites": [["Ni", "1a", 0, 0, 0], ["Ni", "1a", 0.3618, 0, 0.5012], ["Ni", "1b", 0.5039, 0.5, 0.9535], ["Sn", "1b", 0.8695, 0.5, 0.4491], ["P", "1a", 0.5467, 0, 0.821], ["P", "1a", 0.8175, 0, 0.3088], ["P", "1b", 0.0533, 0.5, 0.128], ["P", "1b", 0.3084, 0.5, 0.6439], ["O", "1a", 0.1265, 0, 0.3377], ["O", "1a", 0.2291, 0, 0.8401], ["O", "1a", 0.5964, 0, 0.6673], ["O", "1a", 0.7536, 0, 0.1565], ["O", "1b", 0.1179, 0.5, 0.2836], ["O", "1b", 0.259, 0.5, 0.7964], ["O", "1b", 0.6211, 0.5, 0.6141], ["O", "1b", 0.7356, 0.5, 0.1135], ["O", "2c", 0.1549, 0.2939, 0.5673], ["O", "2c", 0.2024, 0.2906, 0.0587], ["O", "2c", 0.6629, 0.2084, 0.3838], ["O", "2c", 0.6989, 0.2084, 0.893]], "relaxed_in": "r²SCAN+U (U = 2.4 eV on Ni)", "starting_structure": "a calculated one from the Alexandria database"}, "ground_state": {"method": "r²SCAN+U", "program": "our DFT code", "energy_above_hull_meV_per_atom": 98, "magnetic_order": "ferromagnetic", "kind_of_order_is_decided_in_this_method": false}, "notes_on_the_results": {"notes": ["By Löwdin's projections, O12's p orbital along the axis of Vzz holds 1.83 electrons, and the two across it 1.61 each on average; O5's p orbital along the axis of Vzz holds 1.51 electrons, and the two across it 1.79 each on average; O7's p orbital along the axis of Vzz holds 1.51 electrons, and the two across it 1.80 each on average. These counts move charge from anions to cations, so they compare only between sites with like neighbours, and to about 0.03 electron. In our tests such counts followed large changes of a gradient, but not always those of about 10%.", "The gradient at Ni1, Ni2 and Ni3 is less sure than the known error says. In our repeats of gradients over 0.3 × 10²¹ V/m² that passed our other checks, our DFT code's and VASP's sizes differed by over a quarter at 17 of 48 sites of Ni and 12 of 44 of Ir, against 4% of all others.", "At Ni1, Ni2, Ni3, Sn, P1, P2, P3 and P4, a coarser mesh of k-points may change the gradient by up to a quarter, or by 0.04 × 10²¹ V/m² where it is small.", "Where the asymmetry is near 1, Vzz's sign and axis say little.", "The remaining notes are on the crystal's structure and ground state.", "The magnetic order is undecided, since the lowest states are too close to rank with confidence.", "The electrons with a U may settle in several states, and this is the lowest that a search found in this cell.", "The ground state's Fermi level lies about 0.5 eV below a gap of about 2.4 eV, with 2 holes between them for every 24 atoms.", "The crystal comes out as a metal with its U, which suits insulators: a U favours moments, and an order of charges or orbitals that would open a gap can be missed."]}, "run_times": {"this_property": ["Our DFT code, r²SCAN+U single point with electric field gradients, 2 runs (24 atoms, spin-polarised): 2.2 min (336 k-points) and 4.2 min (700 k-points) on 16 vCPUs (AMD EPYC).", "Our DFT code, r²SCAN+U single point (24 atoms, 384 k-points, spin-polarised): 3.6 min on 16 vCPUs (AMD EPYC).", "Together these used 2.7 vCPU-hours."]}}